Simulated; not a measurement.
{"formula": "HfO2", "space_group": "Pbca", "property": "band gap", "method": {"name": "HSE06, without phonons or spin–orbit coupling, but for the values that name the coupling", "program": "dft"}, "notes": ["The change that spin–orbit coupling makes to the gap is from HSE06 made self-consistent with it.", "The remaining notes are on the crystal's structure and ground state.", "A crystal with this formula and space group has been made, but this one began from another, predicted structure, and needn't have the same arrangement of atoms."], "values": {"band_gap_eV": 5.66, "gap_type": "direct", "valence_top_at": "Γ", "conduction_bottom_at": "Γ", "least_direct_gap_eV": 5.66, "band_gap_with_spin_orbit_eV": 5.66, "least_direct_gap_with_spin_orbit_eV": 5.66}, "measured": ["Measured on HfO2 (phase not stated): band gap 5.8 eV (approximate).", "Measured on HfO2 (monoclinic, P21/c): band gap 5.7 eV.", "Measured on HfO2 (phase not stated): band gap 6.0 eV.", "Measured on HfO2 (monoclinic, P21/c): smallest direct gap 5.61 eV (powder, 300 K, diffuse reflectance).", "Measured on HfO2 (phase not stated): smallest direct gap 5.9 eV."], "structure": {"cell": {"a": 5.162, "b": 5.293, "c": 10.143}, "sites": [["Hf", "8c", 0.041, 0.1575, 0.138], ["O", "8c", 0.1716, 0.6642, 0.5329], ["O", "8c", 0.2471, 0.5878, 0.7761]], "relaxed_in": "r²SCAN", "starting_structure": "a calculated one from the Materials Project"}, "ground_state": {"method": "r²SCAN", "program": "dft", "energy_above_hull_meV_per_atom": 10, "band_gap_eV": 4.56, "band_gap_with_spin_orbit_eV": 4.55, "magnetic_order": "none"}, "notes_on_the_results": {"notes": ["The remaining notes are on the crystal's structure and ground state.", "The crystal lies 10 meV per atom above another structure of this formula, a measured one (COD 1528988) in space group P2_1/c."], "on_the_method": {"known_error": "In our tests on crystals other than halides to which it gave 4 to 6 eV, HSE06 missed 14 measured band gaps by 0.4 eV on average, nearly always too narrow, and 28 edges of absorption by as much, either way."}}, "run_times": {"this_property": ["HSE06 single point with band energies (24 atoms, 18 k-points, bands at 4 k-points): 33 s on 16 vCPUs (AMD EPYC).", "HSE06 single point (24 atoms, 18 k-points): 12 s on 16 vCPUs (AMD EPYC).", "HSE06+SOC single point (24 atoms, 18 k-points): 1.9 min on 16 vCPUs (AMD EPYC).", "Together these used 42 vCPU-minutes."]}}